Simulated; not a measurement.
{"formula": "BiVO4", "space_group": "I4_1/a", "property": "doping limits", "method": {"name": "r²SCAN supercells of the charged native defects, at one k-point, corrected for their size, and set against HSE06's band edges", "program": "VASP 6.6.1, with our DFT code for the band edges and the permittivity, and pydefect 0.10.1 for the correction", "known_error": "Where two crystals' limits differed by 0.75 eV or more, the one with the lower value had reached the higher measured carrier density in 26 of 26 p-type pairs, mostly against three oxides, and 36 of 47 n-type ones, and in wide gaps the limits can be too hopeful by 0.7 eV or more."}, "notes": ["The limits are from vacancies of Bi, V and O; the vacancy of a whole VO₄ ion; interstitial Bi, V and O; the antisites O on V, O on Bi, V on O, V on Bi, Bi on O and Bi on V. Net charges are in brackets, with any spin. With its electrons paired, each is taken at its usual charges, or, if it has none, at growing charges of both signs, up to one that is too great for it, and beyond 4 only as far as its ions' full charges lead. Unpaired electrons are tried where one of those states has a level for them. A listed state needn't be the defect's stable one anywhere in the gap, and at a high charge may include carriers that the host traps beside it. No molecular ion was calculated as an interstitial. The supercell has 60 atoms, and its images lie 10.0 Å apart. There, at one mean-value k-point, away from Γ, VASP relaxed 107 defect structures with PBEsol, and then, with r²SCAN, each defect's best at each charge that it held. A relaxation stops, often at its first step in the second functional, once it is predicted to gain under 4 meV more in the first or 8 meV in the second, and that gain is counted. One that runs out of steps may have up to 50 meV left. The size correction (after Kumagai and Oba) uses a static permittivity of 67 to 90 by axis.", "A limit is the Fermi level at which the first of these native defects costs nothing, and says nothing of whether a dopant dissolves or is shallow.", "The remaining notes are on the crystal's structure and ground state.", "With spin–orbit coupling a gap in r²SCAN is usually too narrow, so it needn't be nearer the real one than the gap without."], "caution": "Some of these results are doubtful; see the notes after them.", "values": {"host_band_gap_eV": 3.29, "p_type_limit_above_valence_band_eV": 1.28, "n_type_limit_below_conduction_band_eV": 0.26, "growth_for_these_limits": "the best for each doping", "are_only_lower_bounds": true}, "structure": {"origin_choice": 2, "cell": {"a": 5.121, "c": 11.621}, "sites": [["Bi", "4a", 0, 0.25, 0.125], ["V", "4b", 0, 0.25, 0.625], ["O", "16f", 0.1391, 0.0011, 0.7037]], "relaxed_in": "r²SCAN", "starting_structure": "a calculated one from the Materials Project"}, "ground_state": {"method": "r²SCAN", "program": "our DFT code", "energy_above_hull_meV_per_atom": 0, "magnetic_order": "none"}, "notes_on_the_results": {"notes": ["Aligned by the mean electrostatic potential, HSE06's valence-band top lies 0.46 eV below r²SCAN's, and its conduction-band bottom 0.42 eV above r²SCAN's, whose gap is 2.41 eV with the supercell's settings. These values leave out spin–orbit coupling, which narrows the ground state's gap by 0.14 eV. HSE06 can make a gap this wide too narrow, and both limits too hopeful. In our tests the limits were up to 0.7 eV too hopeful in main-group oxides and nitrides, and the gaps fell shortest in salts, while those of titanates and a tantalate were about right. The chemical potentials are bounded by the crystal's competing phases, calculated in our DFT code with r²SCAN at 0 K, and by O₂ at 1000 K and 1 bar, with free energies from CODATA and the NIST-JANAF tables. Any lower form of its own formula is ignored.", "p-type limit: 1.28 eV, counted from the valence-band top into the gap. With the Fermi level there, the VO₄ vacancy (3+) costs nothing. This is in the growth that favours p-type doping most, with chemical potentials, counted from the elements at 0 K, of −2.38 eV for Bi, −5.91 eV for V and −1.10 eV for O, in equilibrium with O₂ gas at 1000 K and 1 bar and solid V₂O₅ from our own calculations. The limit depends on how stable solid V₂O₅ really is, for which only a predicted structure was used.", "In that growth, with the Fermi level at the valence-band top, the formation energies, in the order in which the donors would pin it, are −3.85 eV for the VO₄ vacancy (3+), −2.49 eV for the O vacancy (2+), −5.16 eV for interstitial V (5+), −6.97 eV for V on O (7+), −3.65 eV for interstitial V (4+, spin 1/2), −5.20 eV for V on O (6+, spin 1/2), −3.71 eV for V on O (5+, spin 1), −3.64 eV for Bi on O (5+), −1.71 eV for V on O (4+, spin 3/2), −1.39 eV for Bi on O (4+, spin 1/2), −1.56 eV for interstitial Bi (5+), −0.41 eV for V on Bi (2+), −0.06 eV for interstitial Bi (3+), 0.00 eV for the O vacancy (+, spin 1/2), 0.87 eV for Bi on O (3+), 1.04 eV for V on O (3+, spin 1), 0.89 eV for V on Bi (+, spin 1/2), 2.14 eV for interstitial Bi (2+, spin 1/2), 3.18 eV for Bi on O (2+, spin 1/2), 3.36 eV for V on O (2+, spin 3/2), 6.00 eV for V on O (+, spin 1) and 6.13 eV for Bi on O (+). Around the VO₄ vacancy (3+), its 8 nearest Bi (at first 3.62 to 3.87 Å away) move about 0.1 Å outwards, and its 4 nearest V (at first 3.87 Å away) move about 0.05 Å inwards, counted from where the ion's middle was.", "n-type limit: 0.26 eV, counted from the conduction-band bottom into the gap. With the Fermi level there, the Bi vacancy (3−) costs nothing. By HSE06's edges that is too near the edge to tell whether n-type doping is hindered. This is in the growth that favours n-type doping most, with chemical potentials, counted from the elements at 0 K, of 0.00 eV for Bi, −3.20 eV for V and −2.37 eV for O, in equilibrium with elemental Bi and solid V₄O₇ from the Materials Project.", "In that growth, with the Fermi level at the conduction-band bottom, the formation energies, in the order in which the acceptors would pin it, are −0.77 eV for the Bi vacancy (3−), −1.21 eV for the V vacancy (6−, spin 1/2), −0.57 eV for the V vacancy (5−), 0.34 eV for Bi on V (2−), 0.52 eV for interstitial O (2−), 1.67 eV for O on V (6−, spin 1/2), 2.23 eV for O on V (5−), 2.61 eV for the V vacancy (4−, spin 1/2), 5.02 eV for O on Bi (5−), 3.15 eV for O on Bi (3−), 4.21 eV for O on Bi (4−, spin 1/2), 4.50 eV for O on V (4−, spin 1/2), 2.09 eV for Bi on V (−, spin 1/2), 6.34 eV for O on V (3−), 5.19 eV for O on Bi (2−, spin 1/2), 2.63 eV for interstitial O (−, spin 1/2), 7.96 eV for O on V (2−, spin 1/2), 5.14 eV for Bi on O (−), 5.90 eV for V on O (−), 7.55 eV for O on Bi (−) and 10.24 eV for O on V (−). Where a defect costs more at a greater charge, by these energies it never takes that charge with the Fermi level in the gap. Around the Bi vacancy (3−), its 8 nearest O (at first 2.43 to 2.47 Å away) move about 0.15 Å outwards.", "Interstitial Bi (4+), O on V (+) and O on Bi (+) are left out, since each doesn't hold that charge here, and takes electrons from the valence band or from distant atoms. O on V (7−), V on O (3−), V on O (2−), Bi on O (3−) and Bi on O (2−) are left out, since each doesn't hold that charge here, and gives electrons to the conduction band or to distant atoms. Whether a defect holds a charge was tested only in PBEsol or r²SCAN, so a state that is left out might be held with the Fermi level between r²SCAN's band edge and HSE06's. The n-type limit lies beyond r²SCAN's own band edge, so such a state could pin the Fermi level sooner. A hole or an electron in a wide orbital that is made of a band's own states is taken to move with that band's edge from r²SCAN to HSE06. The formation energies above include that change, which is 0.46 eV for the V vacancy (4−, spin 1/2) and 0.84 eV for V on O (−).", "A self-trapped electron in the perfect crystal, which isn't counted here, costs nothing with the Fermi level 0.42 eV below the conduction-band bottom, so by this method it pins the Fermi level there first.", "The remaining notes are on the crystal's structure and ground state.", "The crystal's relaxation began in space group C2/c with 12 atoms in the primitive cell, and ended within 0.03 Å of the higher symmetry of space group I4_1/a.", "Without spin–orbit coupling, a wide gap in r²SCAN of an oxide of Bi is typically within about 10% of the measured edge of absorption."]}, "run_times": {"this_property": ["Our DFT code, r²SCAN single point, 2 runs (12 atoms): 6 s (75 k-points) and 16 s (256 k-points) on 4 vCPUs (AMD EPYC).", "Our DFT code, r²SCAN single point with band energies (12 atoms, 75 k-points, bands at 125 k-points): 9 s on 16 vCPUs (AMD EPYC).", "Our DFT code, r²SCAN single point with band energies (12 atoms, 128 k-points, bands at 4 k-points): 12 s on 4 vCPUs (AMD EPYC).", "Our DFT code, HSE06 single point with band energies (12 atoms, 75 k-points, bands at 7 k-points): 92 s on 16 vCPUs (AMD EPYC).", "Our DFT code, r²SCAN DFPT Γ-point phonons, permittivity and Born charges with their ground state (12 atoms, 96 k-points, further k-points of its own for the field's response): 28 s on 16 vCPUs (AMD EPYC).", "Our DFT code, r²SCAN DFPT Γ-point phonons with their ground state (12 atoms, 384 k-points): 54 s on 16 vCPUs (AMD EPYC).", "pydefect, finite-size charge corrections, 159 runs: 2 to 4 s each on 4 vCPUs, summing to 6.5 min.", "Its runs, timed or not, include those on the perfect crystal, and any on an element, but not those behind its hull of competing phases."]}}